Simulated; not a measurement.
{"formula": "BaCo2Ge2", "space_group": "I4/mmm", "property": "magnetic moments under pressure", "method": {"name": "r²SCAN, from cells of slightly less and more volume with the shape and atoms relaxed, at 0 K", "program": "dft", "known_error": "In our tests of r²SCAN on three strongly magnetic metals, the net moment's fall with pressure was within 12% of the measured one in two of them, but three times too small in YFe₂, and in 29 crystals whose d ln m/d ln V was 1 or more, another meta-GGA found no magnetic order in half, and typically differed by a factor of two in the rest."}, "notes": ["The remaining notes are on the crystal's structure and ground state.", "r²SCAN puts the magnetic metals Cr, Fe and Co too low in energy beside many of their compounds, so one that has been made can seem unstable, most of all where that element is among its competing phases.", "r²SCAN can give a metal moments that are too large, or that the real one lacks, and can choose the wrong order."], "caution": "The crystal's structure or ground state is in some doubt; see the notes after the results.", "values": {"log_moment_slope_with_log_volume": 1.64, "hydrostatic_bulk_modulus_GPa": 56.7}, "structure": {"cell": {"a": 4.107, "c": 11.963}, "sites": [["Ba", "2a", 0, 0, 0], ["Co", "4d", 0, 0.5, 0.25], ["Ge", "4e", 0, 0, 0.3439]], "relaxed_in": "r²SCAN", "starting_structure": "a calculated one from the Materials Project"}, "ground_state": {"method": "r²SCAN", "program": "dft", "energy_above_hull_meV_per_atom": 53, "magnetic_order": "antiferromagnetic"}, "notes_on_the_results": {"notes": ["With 2% less and more volume (steps of 0.02 in ln V), and the shape and atoms relaxed, in the same magnetic order, the pressure changes by +1.18 and −1.08 GPa, which is a bulk modulus of 56.7 GPa. Each 1% of volume changes a by 0.27% and c by 0.45%.", "The integral of the spin density's size, which is 0.62 μB per atom, changes by −3.46% when squeezed and by +3.11% when stretched, so d ln m/d ln V is 1.64.", "The remaining notes are on the crystal's structure and ground state.", "In its magnetic order, a distortion strains the crystal by up to 0.6%, which is averaged out in the structure that is given."]}, "run_times": {"this_property": ["r²SCAN relaxation in a fixed cell, 6 runs (10 atoms, 560 k-points, spin-polarised): from 22 s (1 step) to 38 s (3 steps) on 16 vCPUs (AMD EPYC), summing to 2.9 min."]}}